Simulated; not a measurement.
{"formula": "Ru2WGa", "space_group": "P4/mmm", "property": "relaxed structure and formation energy", "method": {"name": "r²SCAN", "program": "dft", "known_error": "On alloys and other crystals with few anions or none in our tests, it missed measured formation enthalpies by 0.05 eV per atom and volumes by 1.5% on average. Its competing phases and elements may have used any of our builds. Put on one zero, their energies agreed within 0.13 meV per atom in nine of ten, but about one magnetic run in fifty ended in another state."}, "notes": ["A learned potential took the relaxation's first steps, and DFT finished it. No distortion of lower symmetry was looked for, except any that an order of spins or orbitals brings, so the crystal may be unstable against one.", "The values with spin–orbit coupling rest on a further run, with no atom moved. All the others leave it out.", "The hull is built from a list of measured and predicted phases of these elements, in the same method. Most of those were relaxed by a learned potential and then loosely by DFT, which in a few left the potential's cell as it was.", "In our tests the cohesive energies of 22 transition metals missed by 0.4 eV per atom on average, and a compound carries its elements' errors in proportion.", "The states at the Fermi level are averaged over about 0.1 eV.", "The formation energy is relative to hcp Ru, bcc W and α-Ga."], "structure": {"cell": {"a": 2.981, "c": 6.326}, "sites": [["Ru", "2g", 0, 0, 0.261], ["W", "1c", 0.5, 0.5, 0], ["Ga", "1d", 0.5, 0.5, 0.5]], "relaxed_in": "r²SCAN", "before_relaxation": {"source": "a calculated one from the Open Quantum Materials Database", "space_group": "P4/mmm", "cell": {"a": 3.007, "c": 6.36}, "sites": [["Ru", "2g", 0, 0, 0.2603], ["W", "1c", 0.5, 0.5, 0], ["Ga", "1d", 0.5, 0.5, 0.5]]}}, "values": {"formation_energy_eV_per_atom": -0.211, "energy_above_hull_meV_per_atom": 25, "cohesive_energy_eV_per_atom": 6.06, "band_gap_eV": 0.0, "states_at_fermi_level_per_eV_per_atom": 0.56, "unenhanced_sommerfeld_coefficient_mJ_per_K2_per_mol_of_atoms": 1.32, "density_g_per_cm3": 13.46, "volume_Å3_per_atom": 14.05, "magnetic_order": "none", "formation_energy_with_spin_orbit_eV_per_atom": -0.203, "band_gap_with_spin_orbit_eV": 0.0, "states_at_fermi_level_with_spin_orbit_per_eV_per_atom": 0.58, "dimensions_of_bonding": 3, "is_polar": false, "nearest_neighbours_Å": {"Ru–Ga": 2.59, "Ru–W": 2.68}, "neighbours": {"Ru": "4 Ga at 2.59 Å, 4 W at 2.68 Å and 5 Ru (4 at 2.98 and 1 at 3.02 Å)", "W": "8 Ru at 2.68 Å and 4 W at 2.98 Å", "Ga": "8 Ru at 2.59 Å and 4 Ga at 2.98 Å"}, "shortest_distances_of_other_pairs_Å": {"W–Ga": 3.16}, "lowest_mixture_of_other_formulas": [{"formula": "WRu4Ga3", "space_group": "R-3m", "share_of_atoms": 0.667, "formation_energy_eV_per_atom": -0.337, "structure_is_from": "Alexandria"}, {"formula": "WRu3", "space_group": "P6_3/mmc", "share_of_atoms": 0.222, "formation_energy_eV_per_atom": -0.051, "structure_is_from": "the Materials Project"}, {"formula": "W", "share_of_atoms": 0.111}], "energy_above_that_mixture_meV_per_atom": 25}, "notes_on_the_results": {"notes": ["Another structure of this formula, one built by analogy with a form of WTc₂Ga, in space group Fm-3m, lies 59 meV per atom above the crystal.", "No lower state came from starting with parallel or opposed spins."]}, "run_times": {"relaxation_and_ground_state": ["The learned potential PET-MAD, first guess at the structure, which DFT may not use (4 atoms): 9 s on 4 vCPUs (Intel Xeon).", "r²SCAN single point, 9 runs: from 6 s (4 atoms, 576 k-points, light settings) to 16 s (8 atoms, 288 k-points, spin-polarised, light settings) on 4 vCPUs (AMD EPYC), summing to 91 s.", "r²SCAN relaxation (4 atoms, 648 k-points, 5 steps): 11 s on 4 vCPUs (AMD EPYC).", "r²SCAN relaxation (4 atoms, 3,584 k-points, 6 steps): 6 s on 16 vCPUs (AMD EPYC).", "r²SCAN single point with band energies (4 atoms, 784 k-points, bands at 325 k-points): 10 s on 4 vCPUs (AMD EPYC).", "r²SCAN single point with density of states (4 atoms, 2,744 k-points): 19 s on 4 vCPUs (AMD EPYC).", "r²SCAN+SOC single point with density of states (4 atoms, 2,744 k-points): 14 s on 16 vCPUs (AMD EPYC).", "Together these used 15 vCPU-minutes."]}}